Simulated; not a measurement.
{"formula": "C10H8CdClN3O2", "space_group": "P-1", "property": "relaxed structure and formation energy", "method": {"name": "r²SCAN+rVV10", "program": "dft", "known_error": "On molecular and organic crystals with hydrogen in our tests, none with a Hubbard U, it put 14 formation energies 0.1 eV per atom below their measured enthalpies, and made volumes 5% too small, on average. Its competing phases and elements may have used any of our builds. Put on one zero, their energies agreed within 0.13 meV per atom in nine of ten, but about one magnetic run in fifty ended in another state."}, "notes": ["The hull is built from a list of measured and predicted phases of these elements, in the same method. Most of those were relaxed by a learned potential and then loosely by DFT, which in a few left the potential's cell as it was.", "The formation energy leaves out zero-point energy, which matters with so much hydrogen.", "An organic compound can lie far above the hull and still keep, since its bonds change only over high barriers.", "The groups are judged by their atoms' distances, and leave out bonds to metals.", "A label such as C1 counts that element's sites, in the structure's order.", "The formation energy is relative to hcp Cd, graphite, O₂ molecules, N₂ molecules, H₂ molecules and Cl₂ molecules.", "Our list of phases has no other structure of this formula, so none was compared.", "The gap in r²SCAN+rVV10 is typically 20 to 30% too narrow, by our tests."], "values": {"formation_energy_eV_per_atom": -0.255, "energy_above_hull_meV_per_atom": 212, "cohesive_energy_eV_per_atom": 5.0, "band_gap_eV": 3.02, "gap_is_direct": false, "least_direct_gap_eV": 3.2, "density_g_per_cm3": 2.13, "volume_Å3_per_atom": 10.93, "magnetic_order": "none", "covalent_groups_of_non_metals_per_formula_unit": {"C10H8N3O2": 1}, "dimensions_of_bonding": 1, "is_polar": false, "nearest_neighbours_Å": {"C–H": 1.08, "C–O": 1.26, "C–N": 1.33, "N–N": 1.34, "Cd–N": 2.3, "Cd–Cl": 2.58}, "neighbours": {"Cd": "2 N at 2.30 and 2.36 Å, 2 O at 2.33 and 2.42 Å and 2 Cl at 2.58 and 2.65 Å", "C1 and C2": "1 N at 1.34 to 1.35 Å and 2 C at 1.39 to 1.46 Å", "C3, C4, C6 and C10": "1 H at 1.08 Å and 2 C at 1.38 to 1.41 Å (C–C–C 105 to 119°)", "C5": "2 O at 1.26 Å (124° apart) and 1 C at 1.52 Å", "C7 and C8": "1 H at 1.08 Å, 1 N at 1.33 to 1.35 Å and 1 C at 1.38 to 1.39 Å (N–C–C 107 to 123°)", "C9": "2 H at 1.09 Å (108° apart), 1 N at 1.44 Å and 1 C at 1.52 Å (N–C–C 114°)", "O1 and O2": "1 C at 1.26 Å and 1 Cd at 2.33 to 2.42 Å (C–O–Cd 88 to 92°)", "N1": "1 N at 1.34 Å, 1 C at 1.34 Å (N–N–C 106°) and 1 Cd at 2.30 Å", "N2": "2 C at 1.33 and 1.35 Å (119° apart) and 1 Cd at 2.36 Å", "N3": "1 N at 1.34 Å and 2 C at 1.35 and 1.44 Å", "H1, H2, H3, H4, H5, H6, H7 and H8": "1 C at 1.08 to 1.09 Å", "Cl": "2 Cd at 2.58 and 2.65 Å (93° apart)"}, "shortest_distances_of_other_pairs_Å": {"Cd–C": 2.69, "Cd–Cd": 3.8}, "lowest_mixture_of_other_formulas": [{"formula": "C", "share_of_atoms": 0.36}, {"formula": "NH4CH2O2N", "space_group": "Ibam", "share_of_atoms": 0.33, "formation_energy_eV_per_atom": -0.731, "structure_is_from": "the Materials Project"}, {"formula": "Cd(NH3)2Cl2", "space_group": "C2/m", "share_of_atoms": 0.22, "formation_energy_eV_per_atom": -0.738, "structure_is_from": "the Materials Project"}, {"formula": "C3H6N6", "space_group": "P2_1/c", "share_of_atoms": 0.05, "formation_energy_eV_per_atom": -0.23}, {"formula": "CdO", "space_group": "Fm-3m", "share_of_atoms": 0.04, "formation_energy_eV_per_atom": -1.313, "structure_is_from": "the Materials Project"}], "energy_above_that_mixture_meV_per_atom": 212}, "structure": {"cell": {"a": 7.847, "b": 8.47, "c": 9.023, "alpha": 88.19, "beta": 75.82, "gamma": 70.32}, "sites": [["Cd", "2i", 0.0569, 0.303, 0.3754], ["C", "2i", 0.0629, 0.2761, 0.0224], ["C", "2i", 0.0916, 0.7772, 0.8968], ["C", "2i", 0.1116, 0.2773, 0.8635], ["C", "2i", 0.2139, 0.8344, 0.9524], ["C", "2i", 0.2431, 0.0111, 0.4802], ["C", "2i", 0.2633, 0.3249, 0.7933], ["C", "2i", 0.3024, 0.3692, 0.0404], ["C", "2i", 0.3309, 0.8672, 0.8231], ["C", "2i", 0.3527, 0.849, 0.5417], ["C", "2i", 0.362, 0.3708, 0.8827], ["O", "2i", 0.0968, 0.111, 0.5654], ["O", "2i", 0.3108, 0.0371, 0.344], ["N", "2i", 0.1328, 0.7751, 0.7437], ["N", "2i", 0.1569, 0.323, 0.1091], ["N", "2i", 0.2783, 0.829, 0.701], ["H", "2i", 0.0346, 0.2395, 0.7953], ["H", "2i", 0.2162, 0.8519, 0.0698], ["H", "2i", 0.3017, 0.3289, 0.6699], ["H", "2i", 0.3568, 0.7424, 0.4741], ["H", "2i", 0.3715, 0.4067, 0.1164], ["H", "2i", 0.4458, 0.9143, 0.8064], ["H", "2i", 0.4816, 0.4081, 0.831], ["H", "2i", 0.4956, 0.8457, 0.5284], ["Cl", "2i", 0.2373, 0.4932, 0.424]], "relaxed_in": "r²SCAN+rVV10", "before_relaxation": {"source": "a measured one from the Crystallography Open Database", "space_group": "P-1", "cell": {"a": 7.961, "b": 8.732, "c": 9.066, "alpha": 88.48, "beta": 75.85, "gamma": 70.57}, "sites": [["Cd", "2i", 0.06, 0.3034, 0.3816], ["C", "2i", 0.065, 0.2749, 0.0302], ["C", "2i", 0.0864, 0.7779, 0.8891], ["C", "2i", 0.1158, 0.2753, 0.8721], ["C", "2i", 0.2078, 0.8324, 0.9441], ["C", "2i", 0.2406, 0.0163, 0.4809], ["C", "2i", 0.2607, 0.3251, 0.8042], ["C", "2i", 0.297, 0.3709, 0.0477], ["C", "2i", 0.3214, 0.8651, 0.8164], ["C", "2i", 0.3407, 0.8521, 0.5363], ["C", "2i", 0.3553, 0.3716, 0.8923], ["O", "2i", 0.0994, 0.113, 0.5665], ["O", "2i", 0.3093, 0.0454, 0.3493], ["N", "2i", 0.1236, 0.7783, 0.7384], ["N", "2i", 0.156, 0.3232, 0.1166], ["N", "2i", 0.2682, 0.8314, 0.6954], ["H", "2i", 0.052, 0.242, 0.8133], ["H", "2i", 0.2108, 0.844, 0.045], ["H", "2i", 0.295, 0.3274, 0.6987], ["H", "2i", 0.3334, 0.7661, 0.4751], ["H", "2i", 0.3587, 0.4052, 0.1078], ["H", "2i", 0.4178, 0.9036, 0.8141], ["H", "2i", 0.4562, 0.4028, 0.8478], ["H", "2i", 0.4696, 0.8401, 0.5198], ["Cl", "2i", 0.2325, 0.4922, 0.4319]]}}, "measured": ["Measured at 291 K: a = 7.961 Å, b = 8.732 Å, c = 9.066 Å, α = 88.48°, β = 75.85° and γ = 70.57° (Inorganica Chimica Acta, 2012; COD 1512434). The relaxed volume is 5.0% smaller. In the measured cell, the relaxed fractional coordinates put every atom but H within 0.12 Å of its measured place, and every H within 0.27 Å. A measured place of H is often rough, above all where it was found with X-rays, which hardly see H and put it too near the atom that it is bonded to."], "notes_on_the_results": {"notes": ["DFT reaches this structure both by itself and after a learned potential has taken the relaxation's first steps. No distortion of lower symmetry was looked for, except any that an order of spins or orbitals brings, so the crystal may be unstable against one.", "Through its 2 O, 2 N and 2 Cl, Cd shares an edge with 1 Cd. That count leaves out C.", "The strongest bonds, judged by their lengths, form chains, and the shortest contact between those is O–H at 2.21 Å. Between atoms other than H it is C–O at 3.12 Å.", "No moments survive from a start with parallel spins.", "The band gap is indirect, from Γ to the zone-boundary point k = (0, 0.5, −0.5). The least direct gap lies at a point near k = (0.02, 0.18, 0.11). Here k is in the reciprocal axes of the conventional cell."]}, "run_times": {"relaxation_and_ground_state": ["The learned potential PET-MAD, first guess at the structure, which DFT may not use (50 atoms): 32 s on 4 vCPUs (AMD EPYC).", "r²SCAN+rVV10 single point, 2 runs (50 atoms, 18 k-points, spin-polarised): 14 s each on 16 vCPUs (AMD EPYC).", "r²SCAN+rVV10 relaxation, 4 runs (50 atoms): from 24 s (12 k-points, 10 steps) to 47 s (18 k-points, 17 steps) on 16 vCPUs (AMD EPYC), summing to 2.2 min.", "r²SCAN+rVV10 single point with band energies, 3 runs (50 atoms, 18 k-points): from 14 s (bands at 30 k-points) to 30 s (bands at 106 k-points) on 16 vCPUs (AMD EPYC), summing to 69 s.", "Together these used 63 vCPU-minutes."]}}